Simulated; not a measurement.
{"formula": "CuAl2Br8", "space_group": "C2/m", "property": "magnetic ordering temperature, exchange couplings and magnons", "method": {"name": "r²SCAN+U+rVV10 (U = 3 eV on Cu) fit to collinear orders' energies, with a classical Monte Carlo", "program": "The DFT code and UppASD 6.0.2", "known_error": "Our tests had too few crystals with such spins to give its error."}, "notes": ["These values belong to the calculated collinear order, which may well not be the real one, and another order would have others.", "The couplings are from the energies of collinear orders, with the relaxed crystal held. 10 runs were made, in cells of up to 22 atoms. The k-meshes have 18 points.", "The Curie–Weiss temperature is much rougher than an ordering temperature, and can have the wrong sign where couplings compete.", "With the same couplings, quantum spins S would have mean-field and Curie–Weiss temperatures (S + 1)/S times as large as these classical ones.", "With a U the couplings and magnons may still be too strong. Classical spins order too low, which can hide that in the temperature.", "The remaining notes are on the crystal's structure and ground state.", "In our tests on five chlorides and bromides, the gap in r²SCAN with a U was up to 1.5 eV too narrow.", "r²SCAN+U+rVV10 can choose the wrong magnetic order, or give one to a crystal that really has none."], "caution": "Some of these results are doubtful; see the notes after them.", "values": {"neel_temperature_K": null}, "structure": {"cell": {"a": 13.226, "b": 7.995, "c": 6.309, "beta": 92.74}, "sites": [["Cu", "2a", 0, 0, 0], ["Al", "4i", 0.183, 0, 0.3771], ["Br", "4i", 0.1807, 0, 0.7379], ["Br", "4i", 0.344, 0, 0.2726], ["Br", "8j", 0.0832, 0.2174, 0.2238]], "relaxed_in": "r²SCAN+U+rVV10 (U = 3 eV on Cu)", "starting_structure": "a calculated one from the Alexandria database"}, "ground_state": {"method": "r²SCAN+U+rVV10", "program": "dft", "energy_above_hull_meV_per_atom": 12, "magnetic_order": "antiferromagnetic", "kind_of_order_is_decided_in_this_method": false}, "notes_on_the_results": {"notes": ["The fit is too poor for any of the figures below to be given as a value. Such a misfit comes from couplings of more than two spins, from orbitals that are filled differently in different orders, or from longer couplings than could be fitted.", "They are fitted to E = −Σ J e·e over pairs of unit vectors, so a positive J favours parallel spins. There are 3 couplings, out to 8.0 Å, which take in those of longer bonds. Of the couplings, 2 are too small to tell from none, and taken as none. The fit misses the energies by 0.16 meV per spin, where those energies span 0.39 meV per spin. The spins are Cu 1.0 μB, by the orders' net moments.", "The chief couplings in meV, each with the first atom's number of such neighbours: Cu–Cu +0.03 (4 at 7.73 Å).", "All of one atom's couplings add up to: Cu +0.10 meV.", "In the model this order is stable against every small turn, so no spiral, canting or other order lies lower.", "In a classical Monte Carlo (UppASD) it orders at 0.18 K, against 0.40 K in mean field. In one direction its order has next to no stiffness, since its layers or chains are hardly coupled or since couplings cancel, and a lone layer or chain of such spins never quite orders. So the Monte Carlo's figure is only an estimate: the temperature at which the order spreads across the finite sample that was simulated, or across one of its layers. Whether and where the real crystal orders would depend on its anisotropy and on quantum fluctuations, which are left out. The Curie–Weiss temperature is +0.40 K for these classical spins.", "Magnons, by UppASD's linear spin-wave theory without anisotropy: their band is 0.42 meV wide, and a softer mode lies below the long waves, so no speed is given for them.", "The remaining notes are on the crystal's structure and ground state.", "The crystal's relaxation moved far from the starting structure.", "Another structure of this formula, one built by analogy in space group P2_1/c, lies 5 meV per atom below the crystal.", "The magnetic order is undecided, since the lowest states are too close to rank with confidence."]}, "run_times": {"this_property": ["r²SCAN+U+rVV10 single point, 10 runs (22 atoms, 18 k-points, spin-polarised): 8 to 36 s each on 16 vCPUs (Intel Xeon), summing to 2.3 min.", "UppASD, classical Heisenberg Monte Carlo temperature scan with the model's ground state and spin waves (2 spins and 4 couplings per cell, supercells of some thousands of spins): 30 s on 16 vCPUs (AMD EPYC).", "Together these used 45 vCPU-minutes."]}}